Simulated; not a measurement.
{"series": "H at one Ga vacancy (at Ga139, a vacancy of Ga) in a stack of Al₂O₃ on GaN(0001), by the number of passivating atoms", "what_changes": "the number of passivating atoms", "about": "These values are gathered from the members' own records, and the series may have further members that aren't given here. A pair of members is compared in the methods that have both. The methods disagree on it if two put it in opposite orders, each by more than any stated margin, and it's otherwise too close to tell if one is within that margin. Signs are counted likewise. A percentage is null where the mean size is within the margin. Agreement between methods doesn't show that they're right.", "quantities": [{"quantity": "the binding energy against the free atoms or radicals, in eV, with the Fermi level at mid-gap in GaN", "methods_and_checks": ["Plane-wave PAW DFT, with waves that fade out about a cutoff of 510 eV and end at 561, the one k-point (¼, ¼, ¼) and 0.01 eV of Gaussian smearing. The meta-GGA r²SCAN and the screened hybrid HSE06 each relaxed all the atoms, at a fixed lattice. The learned potential PET-MAD proposed the forms. Each defect is in its lowest held charge, and a group such as OH is whole unless a note says otherwise. A layer's band edges are calculated apart, in the same functional on a k-mesh, and lined up by the potential at its inner atoms. They are the bulk material's, and lack a thin layer's confinement, though a monolayer's are those of the lone sheet. A crystal's have r²SCAN's shift from spin–orbit coupling, which nothing else has, and a glass's lie in the tails of its bands. Against 10 measured activation energies of H₂'s reaction with dangling bonds and of the H's loss, with zero-point terms, HSE06 was 0.35 eV off on average (16% of their size). That missed our marks, but beat predicting no change between like cases. The others' mean misses were: HISS 0.36 eV (17%), r²SCAN 0.39 eV (18%). At the Si and Ge of a channel, its barriers counted from H₂ in the gas were on average 0.33 eV too low (21%), and its energies to free an H atom 0.48 eV too high (18%). Some of the measured barriers count from H₂ dissolved in the oxide, which could move that first error by 0.1 eV (6%) either way. Those are all in Si, SiGe, SiC or SiO₂, and no other material's, passivant's or step's energy was checked. r²SCAN's anharmonic X–H stretches were on average 2.6% from 12 measured ones, some of them on free surfaces. That failed our check, as it did no better between like cases than predicting no change. Against 10 measured levels of dangling bonds at Si and SiC under SiO₂, HSE06 was 0.58 eV off on average (28% of the gap). That failed our check, as it did no better between like cases than predicting no change. On Si its +1/0 levels were on average 0.31 eV too low (28%), and its 0/−1 levels 0.13 eV too high (12%). On SiC those of a C adatom over a second-layer C, which may not be the measured centre, were 2.01 eV too high (62%). On the hollow site, which was tried afterwards, its +1/0 level was 0.43 eV too low (13%), and its 0/−1 level 0.92 eV too high (28%). Against 46 measured levels of main-group defects in bulk crystals, placed in the middle of such stacks' channels, HSE06 gave a value for 43, and was 0.13 eV off on average (7% of the gap). That missed our marks, but beat predicting no change between like cases. Against 24 measured levels of transition metals placed likewise, HSE06 was 0.18 eV off on average (13% of the gap). That passed our check. Against 9 measured levels in insulators, which are less surely assigned, HSE06 gave a value for 7, and was 0.54 eV off on average (8% of the insulator's calculated gap), mostly too low. That missed our marks, but beat predicting no change between like cases. Against 36 measured valence offsets at insulators, HSE06 was 0.73 eV off on average (36% of their size), mostly too low. That missed our marks, but beat predicting no change between like cases. HSE06's isotropic hyperfine couplings were a median of 22% from 9 measured ones. That missed our marks, but beat predicting no change between like cases. For Al₂O₃ on GaN(0001), the HSE06 barrier for holes from GaN into amorphous Al₂O₃, at its (0001) face, is 0.65 eV (60%) under the median of 5 laboratories' measurements, which span 1.4 eV. For Al₂O₃ on GaN(0001), the HSE06 barrier for holes from GaN into amorphous Al₂O₃, at its (000-1) face, is 0.56 eV (28%) under one laboratory's measurement. For Al₂O₃ on GaN(0001), the HSE06 barrier for electrons from GaN into amorphous Al₂O₃, at its (0001) face, is 0.40 eV (18%) under one laboratory's measurement. On Al₂O₃ on GaN(0001): The disorder of so small a cell leaves a built-in field of about 0.9 V/nm in the film, in HSE06, which shifts its levels with depth. The Al₂O₃ has partly ordered, following the crystal, with its O in five planes, so it is no true glass, though its band edges are taken as the glass's."], "members": [{"member": "H", "note": "At mid-gap HSE06 has the charge +2 when bare, and −1 with the passivant. Bare: In HSE06's charge +4, +3, +2 and +1 a neighbouring N has moved into the vacant site and left its own, which makes another defect. So a level between such a charge and another joins two different defects. Bare: In HSE06 these atoms have left their sites in the clean stack, by up to 2.8 Å: in charge +4, O225; in charge +3, +2 and +1, O151 and O225. The energies and levels of such a charge include that rearrangement. Bare: In charge −3 the atoms ended in different forms in HSE06 and r²SCAN, so part of their difference is one of structure. Bare: In HSE06's charge −2 and −3 the stack has rebonded well beyond the defect, and an atom over 5 Å away has moved by over 1 Å. Its energy and levels include that rearrangement. With the passivant: In HSE06 these atoms have left their sites in the clean stack, by up to 3.1 Å: in charge +4, +3 and +2, N125 and O225; in charge +1, N125, O151 and O225. The energies and levels of such a charge include that rearrangement. With the passivant: In charge −1 the atoms ended in different forms in HSE06 and r²SCAN, so part of their difference is one of structure.", "HSE06": 4.82, "HISS": 4.96, "r²SCAN": 4.85}, {"member": "2 H", "note": "At mid-gap HSE06 has the charge +2 when bare, and −1 with the passivant. Bare: In HSE06's charge +4, +3, +2 and +1 a neighbouring N has moved into the vacant site and left its own, which makes another defect. So a level between such a charge and another joins two different defects. Bare: In HSE06 these atoms have left their sites in the clean stack, by up to 2.8 Å: in charge +4, O225; in charge +3, +2 and +1, O151 and O225. The energies and levels of such a charge include that rearrangement. Bare: In charge −3 the atoms ended in different forms in HSE06 and r²SCAN, so part of their difference is one of structure. Bare: In HSE06's charge −2 and −3 the stack has rebonded well beyond the defect, and an atom over 5 Å away has moved by over 1 Å. Its energy and levels include that rearrangement. With the passivant: In HSE06 these atoms have left their sites in the clean stack, by up to 3.0 Å: in charge +5, +4 and +3, N125 and O225; in charge +2, N125, O151 and O225. The energies and levels of such a charge include that rearrangement. With the passivant: In charge +1 the atoms ended in different forms in HSE06 and r²SCAN, so part of their difference is one of structure.", "HSE06": 9.64, "HISS": 9.81, "r²SCAN": 9.59}, {"member": "3 H", "note": "At mid-gap HSE06 has the charge +2 when bare, and 0 with the passivant. Bare: In HSE06's charge +4, +3, +2 and +1 a neighbouring N has moved into the vacant site and left its own, which makes another defect. So a level between such a charge and another joins two different defects. Bare: In HSE06 these atoms have left their sites in the clean stack, by up to 2.8 Å: in charge +4, O225; in charge +3, +2 and +1, O151 and O225. The energies and levels of such a charge include that rearrangement. Bare: In charge −3 the atoms ended in different forms in HSE06 and r²SCAN, so part of their difference is one of structure. Bare: In HSE06's charge −2 and −3 the stack has rebonded well beyond the defect, and an atom over 5 Å away has moved by over 1 Å. Its energy and levels include that rearrangement. With the passivant: In HSE06's charge +6, +4 and +3 a neighbouring N has moved into the vacant site and left its own, which makes another defect. So a level between such a charge and another joins two different defects. With the passivant: In HSE06 these atoms have left their sites in the clean stack, by up to 3.1 Å: in charge +6, +5, +4 and +2, N125, O151 and O225; in charge +3, O151 and O225. The energies and levels of such a charge include that rearrangement. With the passivant: In charge +2 the atoms ended in different forms in HSE06 and r²SCAN, so part of their difference is one of structure.", "HSE06": 13.67, "HISS": 13.94, "r²SCAN": 13.49}], "agreement": {"margin": 0.05, "all methods": {"on_each_member's_sign": {"agree": 3, "disagree": 0}, "on_each_pair's_order": {"agree": 3, "disagree": 0}}, "HISS against HSE06": {"on_each_member's_sign": {"agree": 3, "disagree": 0}, "on_each_pair's_order": {"agree": 3, "disagree": 0}, "mean_difference": 0.193, "mean_absolute_difference_as_percent_of_the_mean_size": 2.1, "mean_absolute_difference_in_changes_between_members_as_percent_of_their_mean_size": 1.5}, "r²SCAN against HSE06": {"on_each_member's_sign": {"agree": 3, "disagree": 0}, "on_each_pair's_order": {"agree": 3, "disagree": 0}, "mean_difference": -0.0667, "mean_absolute_difference_as_percent_of_the_mean_size": 0.9, "mean_absolute_difference_in_changes_between_members_as_percent_of_their_mean_size": 2.4}}}, {"quantity": "the energy that passivation takes up, in eV, with atoms exchanged with their elements and the Fermi level at mid-gap in GaN", "methods_and_checks": ["Plane-wave PAW DFT, with waves that fade out about a cutoff of 510 eV and end at 561, the one k-point (¼, ¼, ¼) and 0.01 eV of Gaussian smearing. The meta-GGA r²SCAN and the screened hybrid HSE06 each relaxed all the atoms, at a fixed lattice. The learned potential PET-MAD proposed the forms. Each defect is in its lowest held charge, and a group such as OH is whole unless a note says otherwise. A layer's band edges are calculated apart, in the same functional on a k-mesh, and lined up by the potential at its inner atoms. They are the bulk material's, and lack a thin layer's confinement, though a monolayer's are those of the lone sheet. A crystal's have r²SCAN's shift from spin–orbit coupling, which nothing else has, and a glass's lie in the tails of its bands. Against 10 measured activation energies of H₂'s reaction with dangling bonds and of the H's loss, with zero-point terms, HSE06 was 0.35 eV off on average (16% of their size). That missed our marks, but beat predicting no change between like cases. The others' mean misses were: HISS 0.36 eV (17%), r²SCAN 0.39 eV (18%). At the Si and Ge of a channel, its barriers counted from H₂ in the gas were on average 0.33 eV too low (21%), and its energies to free an H atom 0.48 eV too high (18%). Some of the measured barriers count from H₂ dissolved in the oxide, which could move that first error by 0.1 eV (6%) either way. Those are all in Si, SiGe, SiC or SiO₂, and no other material's, passivant's or step's energy was checked. r²SCAN's anharmonic X–H stretches were on average 2.6% from 12 measured ones, some of them on free surfaces. That failed our check, as it did no better between like cases than predicting no change. Against 10 measured levels of dangling bonds at Si and SiC under SiO₂, HSE06 was 0.58 eV off on average (28% of the gap). That failed our check, as it did no better between like cases than predicting no change. On Si its +1/0 levels were on average 0.31 eV too low (28%), and its 0/−1 levels 0.13 eV too high (12%). On SiC those of a C adatom over a second-layer C, which may not be the measured centre, were 2.01 eV too high (62%). On the hollow site, which was tried afterwards, its +1/0 level was 0.43 eV too low (13%), and its 0/−1 level 0.92 eV too high (28%). Against 46 measured levels of main-group defects in bulk crystals, placed in the middle of such stacks' channels, HSE06 gave a value for 43, and was 0.13 eV off on average (7% of the gap). That missed our marks, but beat predicting no change between like cases. Against 24 measured levels of transition metals placed likewise, HSE06 was 0.18 eV off on average (13% of the gap). That passed our check. Against 9 measured levels in insulators, which are less surely assigned, HSE06 gave a value for 7, and was 0.54 eV off on average (8% of the insulator's calculated gap), mostly too low. That missed our marks, but beat predicting no change between like cases. Against 36 measured valence offsets at insulators, HSE06 was 0.73 eV off on average (36% of their size), mostly too low. That missed our marks, but beat predicting no change between like cases. HSE06's isotropic hyperfine couplings were a median of 22% from 9 measured ones. That missed our marks, but beat predicting no change between like cases. For Al₂O₃ on GaN(0001), the HSE06 barrier for holes from GaN into amorphous Al₂O₃, at its (0001) face, is 0.65 eV (60%) under the median of 5 laboratories' measurements, which span 1.4 eV. For Al₂O₃ on GaN(0001), the HSE06 barrier for holes from GaN into amorphous Al₂O₃, at its (000-1) face, is 0.56 eV (28%) under one laboratory's measurement. For Al₂O₃ on GaN(0001), the HSE06 barrier for electrons from GaN into amorphous Al₂O₃, at its (0001) face, is 0.40 eV (18%) under one laboratory's measurement. On Al₂O₃ on GaN(0001): The disorder of so small a cell leaves a built-in field of about 0.9 V/nm in the film, in HSE06, which shifts its levels with depth. The Al₂O₃ has partly ordered, following the crystal, with its O in five planes, so it is no true glass, though its band edges are taken as the glass's."], "members": [{"member": "H", "note": "At mid-gap HSE06 has the charge +2 when bare, and −1 with the passivant. Bare: In HSE06's charge +4, +3, +2 and +1 a neighbouring N has moved into the vacant site and left its own, which makes another defect. So a level between such a charge and another joins two different defects. Bare: In HSE06 these atoms have left their sites in the clean stack, by up to 2.8 Å: in charge +4, O225; in charge +3, +2 and +1, O151 and O225. The energies and levels of such a charge include that rearrangement. Bare: In charge −3 the atoms ended in different forms in HSE06 and r²SCAN, so part of their difference is one of structure. Bare: In HSE06's charge −2 and −3 the stack has rebonded well beyond the defect, and an atom over 5 Å away has moved by over 1 Å. Its energy and levels include that rearrangement. With the passivant: In HSE06 these atoms have left their sites in the clean stack, by up to 3.1 Å: in charge +4, +3 and +2, N125 and O225; in charge +1, N125, O151 and O225. The energies and levels of such a charge include that rearrangement. With the passivant: In charge −1 the atoms ended in different forms in HSE06 and r²SCAN, so part of their difference is one of structure.", "HSE06": -2.55, "HISS": -2.7, "r²SCAN": -2.51}, {"member": "2 H", "note": "At mid-gap HSE06 has the charge +2 when bare, and −1 with the passivant. Bare: In HSE06's charge +4, +3, +2 and +1 a neighbouring N has moved into the vacant site and left its own, which makes another defect. So a level between such a charge and another joins two different defects. Bare: In HSE06 these atoms have left their sites in the clean stack, by up to 2.8 Å: in charge +4, O225; in charge +3, +2 and +1, O151 and O225. The energies and levels of such a charge include that rearrangement. Bare: In charge −3 the atoms ended in different forms in HSE06 and r²SCAN, so part of their difference is one of structure. Bare: In HSE06's charge −2 and −3 the stack has rebonded well beyond the defect, and an atom over 5 Å away has moved by over 1 Å. Its energy and levels include that rearrangement. With the passivant: In HSE06 these atoms have left their sites in the clean stack, by up to 3.0 Å: in charge +5, +4 and +3, N125 and O225; in charge +2, N125, O151 and O225. The energies and levels of such a charge include that rearrangement. With the passivant: In charge +1 the atoms ended in different forms in HSE06 and r²SCAN, so part of their difference is one of structure.", "HSE06": -5.11, "HISS": -5.29, "r²SCAN": -4.93}, {"member": "3 H", "note": "At mid-gap HSE06 has the charge +2 when bare, and 0 with the passivant. Bare: In HSE06's charge +4, +3, +2 and +1 a neighbouring N has moved into the vacant site and left its own, which makes another defect. So a level between such a charge and another joins two different defects. Bare: In HSE06 these atoms have left their sites in the clean stack, by up to 2.8 Å: in charge +4, O225; in charge +3, +2 and +1, O151 and O225. The energies and levels of such a charge include that rearrangement. Bare: In charge −3 the atoms ended in different forms in HSE06 and r²SCAN, so part of their difference is one of structure. Bare: In HSE06's charge −2 and −3 the stack has rebonded well beyond the defect, and an atom over 5 Å away has moved by over 1 Å. Its energy and levels include that rearrangement. With the passivant: In HSE06's charge +6, +4 and +3 a neighbouring N has moved into the vacant site and left its own, which makes another defect. So a level between such a charge and another joins two different defects. With the passivant: In HSE06 these atoms have left their sites in the clean stack, by up to 3.1 Å: in charge +6, +5, +4 and +2, N125, O151 and O225; in charge +3, O151 and O225. The energies and levels of such a charge include that rearrangement. With the passivant: In charge +2 the atoms ended in different forms in HSE06 and r²SCAN, so part of their difference is one of structure.", "HSE06": -6.87, "HISS": -7.16, "r²SCAN": -6.48}], "agreement": {"margin": 0.05, "all methods": {"on_each_member's_sign": {"agree": 3, "disagree": 0}, "on_each_pair's_order": {"agree": 3, "disagree": 0}}, "HISS against HSE06": {"on_each_member's_sign": {"agree": 3, "disagree": 0}, "on_each_pair's_order": {"agree": 3, "disagree": 0}, "mean_difference": -0.207, "mean_absolute_difference_as_percent_of_the_mean_size": 4.3, "mean_absolute_difference_in_changes_between_members_as_percent_of_their_mean_size": 3.2}, "r²SCAN against HSE06": {"on_each_member's_sign": {"agree": 3, "disagree": 0}, "on_each_pair's_order": {"agree": 3, "disagree": 0}, "mean_difference": 0.203, "mean_absolute_difference_as_percent_of_the_mean_size": 4.2, "mean_absolute_difference_in_changes_between_members_as_percent_of_their_mean_size": 8.1}}}, {"quantity": "the level +4/+3 with the passivant, in eV over the valence edge of GaN", "methods_and_checks": ["Plane-wave PAW DFT, with waves that fade out about a cutoff of 510 eV and end at 561, the one k-point (¼, ¼, ¼) and 0.01 eV of Gaussian smearing. The meta-GGA r²SCAN and the screened hybrid HSE06 each relaxed all the atoms, at a fixed lattice. The learned potential PET-MAD proposed the forms. Each defect is in its lowest held charge, and a group such as OH is whole unless a note says otherwise. A layer's band edges are calculated apart, in the same functional on a k-mesh, and lined up by the potential at its inner atoms. They are the bulk material's, and lack a thin layer's confinement, though a monolayer's are those of the lone sheet. A crystal's have r²SCAN's shift from spin–orbit coupling, which nothing else has, and a glass's lie in the tails of its bands. Against 10 measured activation energies of H₂'s reaction with dangling bonds and of the H's loss, with zero-point terms, HSE06 was 0.35 eV off on average (16% of their size). That missed our marks, but beat predicting no change between like cases. The others' mean misses were: HISS 0.36 eV (17%), r²SCAN 0.39 eV (18%). At the Si and Ge of a channel, its barriers counted from H₂ in the gas were on average 0.33 eV too low (21%), and its energies to free an H atom 0.48 eV too high (18%). Some of the measured barriers count from H₂ dissolved in the oxide, which could move that first error by 0.1 eV (6%) either way. Those are all in Si, SiGe, SiC or SiO₂, and no other material's, passivant's or step's energy was checked. r²SCAN's anharmonic X–H stretches were on average 2.6% from 12 measured ones, some of them on free surfaces. That failed our check, as it did no better between like cases than predicting no change. Against 10 measured levels of dangling bonds at Si and SiC under SiO₂, HSE06 was 0.58 eV off on average (28% of the gap). That failed our check, as it did no better between like cases than predicting no change. On Si its +1/0 levels were on average 0.31 eV too low (28%), and its 0/−1 levels 0.13 eV too high (12%). On SiC those of a C adatom over a second-layer C, which may not be the measured centre, were 2.01 eV too high (62%). On the hollow site, which was tried afterwards, its +1/0 level was 0.43 eV too low (13%), and its 0/−1 level 0.92 eV too high (28%). Against 46 measured levels of main-group defects in bulk crystals, placed in the middle of such stacks' channels, HSE06 gave a value for 43, and was 0.13 eV off on average (7% of the gap). That missed our marks, but beat predicting no change between like cases. Against 24 measured levels of transition metals placed likewise, HSE06 was 0.18 eV off on average (13% of the gap). That passed our check. Against 9 measured levels in insulators, which are less surely assigned, HSE06 gave a value for 7, and was 0.54 eV off on average (8% of the insulator's calculated gap), mostly too low. That missed our marks, but beat predicting no change between like cases. Against 36 measured valence offsets at insulators, HSE06 was 0.73 eV off on average (36% of their size), mostly too low. That missed our marks, but beat predicting no change between like cases. HSE06's isotropic hyperfine couplings were a median of 22% from 9 measured ones. That missed our marks, but beat predicting no change between like cases. For Al₂O₃ on GaN(0001), the HSE06 barrier for holes from GaN into amorphous Al₂O₃, at its (0001) face, is 0.65 eV (60%) under the median of 5 laboratories' measurements, which span 1.4 eV. For Al₂O₃ on GaN(0001), the HSE06 barrier for holes from GaN into amorphous Al₂O₃, at its (000-1) face, is 0.56 eV (28%) under one laboratory's measurement. For Al₂O₃ on GaN(0001), the HSE06 barrier for electrons from GaN into amorphous Al₂O₃, at its (0001) face, is 0.40 eV (18%) under one laboratory's measurement. On Al₂O₃ on GaN(0001): The disorder of so small a cell leaves a built-in field of about 0.9 V/nm in the film, in HSE06, which shifts its levels with depth. The Al₂O₃ has partly ordered, following the crystal, with its O in five planes, so it is no true glass, though its band edges are taken as the glass's."], "members": [{"member": "H", "note": "Bare: In HSE06's charge +4, +3, +2 and +1 a neighbouring N has moved into the vacant site and left its own, which makes another defect. So a level between such a charge and another joins two different defects. Bare: In HSE06 these atoms have left their sites in the clean stack, by up to 2.8 Å: in charge +4, O225; in charge +3, +2 and +1, O151 and O225. The energies and levels of such a charge include that rearrangement. Bare: In charge −3 the atoms ended in different forms in HSE06 and r²SCAN, so part of their difference is one of structure. Bare: In HSE06's charge −2 and −3 the stack has rebonded well beyond the defect, and an atom over 5 Å away has moved by over 1 Å. Its energy and levels include that rearrangement. With the passivant: In HSE06 these atoms have left their sites in the clean stack, by up to 3.1 Å: in charge +4, +3 and +2, N125 and O225; in charge +1, N125, O151 and O225. The energies and levels of such a charge include that rearrangement. With the passivant: In charge −1 the atoms ended in different forms in HSE06 and r²SCAN, so part of their difference is one of structure.", "HSE06": 0.67, "HISS": 1.0, "TASK": 0.28, "r²SCAN": 0.1}, {"member": "2 H", "note": "Bare: In HSE06's charge +4, +3, +2 and +1 a neighbouring N has moved into the vacant site and left its own, which makes another defect. So a level between such a charge and another joins two different defects. Bare: In HSE06 these atoms have left their sites in the clean stack, by up to 2.8 Å: in charge +4, O225; in charge +3, +2 and +1, O151 and O225. The energies and levels of such a charge include that rearrangement. Bare: In charge −3 the atoms ended in different forms in HSE06 and r²SCAN, so part of their difference is one of structure. Bare: In HSE06's charge −2 and −3 the stack has rebonded well beyond the defect, and an atom over 5 Å away has moved by over 1 Å. Its energy and levels include that rearrangement. With the passivant: In HSE06 these atoms have left their sites in the clean stack, by up to 3.0 Å: in charge +5, +4 and +3, N125 and O225; in charge +2, N125, O151 and O225. The energies and levels of such a charge include that rearrangement. With the passivant: In charge +1 the atoms ended in different forms in HSE06 and r²SCAN, so part of their difference is one of structure.", "HSE06": 0.55, "HISS": 0.87, "TASK": 0.04, "r²SCAN": -0.06}, {"member": "3 H", "note": "In HSE06 these two charges are never the lowest together. Bare: In HSE06's charge +4, +3, +2 and +1 a neighbouring N has moved into the vacant site and left its own, which makes another defect. So a level between such a charge and another joins two different defects. Bare: In HSE06 these atoms have left their sites in the clean stack, by up to 2.8 Å: in charge +4, O225; in charge +3, +2 and +1, O151 and O225. The energies and levels of such a charge include that rearrangement. Bare: In charge −3 the atoms ended in different forms in HSE06 and r²SCAN, so part of their difference is one of structure. Bare: In HSE06's charge −2 and −3 the stack has rebonded well beyond the defect, and an atom over 5 Å away has moved by over 1 Å. Its energy and levels include that rearrangement. With the passivant: In HSE06's charge +6, +4 and +3 a neighbouring N has moved into the vacant site and left its own, which makes another defect. So a level between such a charge and another joins two different defects. With the passivant: In HSE06 these atoms have left their sites in the clean stack, by up to 3.1 Å: in charge +6, +5, +4 and +2, N125, O151 and O225; in charge +3, O151 and O225. The energies and levels of such a charge include that rearrangement. With the passivant: In charge +2 the atoms ended in different forms in HSE06 and r²SCAN, so part of their difference is one of structure.", "HISS": 1.13, "TASK": 0.26, "r²SCAN": 0.04}]}, {"quantity": "the level +3/+2 with the passivant, in eV over the valence edge of GaN", "methods_and_checks": ["Plane-wave PAW DFT, with waves that fade out about a cutoff of 510 eV and end at 561, the one k-point (¼, ¼, ¼) and 0.01 eV of Gaussian smearing. The meta-GGA r²SCAN and the screened hybrid HSE06 each relaxed all the atoms, at a fixed lattice. The learned potential PET-MAD proposed the forms. Each defect is in its lowest held charge, and a group such as OH is whole unless a note says otherwise. A layer's band edges are calculated apart, in the same functional on a k-mesh, and lined up by the potential at its inner atoms. They are the bulk material's, and lack a thin layer's confinement, though a monolayer's are those of the lone sheet. A crystal's have r²SCAN's shift from spin–orbit coupling, which nothing else has, and a glass's lie in the tails of its bands. Against 10 measured activation energies of H₂'s reaction with dangling bonds and of the H's loss, with zero-point terms, HSE06 was 0.35 eV off on average (16% of their size). That missed our marks, but beat predicting no change between like cases. The others' mean misses were: HISS 0.36 eV (17%), r²SCAN 0.39 eV (18%). At the Si and Ge of a channel, its barriers counted from H₂ in the gas were on average 0.33 eV too low (21%), and its energies to free an H atom 0.48 eV too high (18%). Some of the measured barriers count from H₂ dissolved in the oxide, which could move that first error by 0.1 eV (6%) either way. Those are all in Si, SiGe, SiC or SiO₂, and no other material's, passivant's or step's energy was checked. r²SCAN's anharmonic X–H stretches were on average 2.6% from 12 measured ones, some of them on free surfaces. That failed our check, as it did no better between like cases than predicting no change. Against 10 measured levels of dangling bonds at Si and SiC under SiO₂, HSE06 was 0.58 eV off on average (28% of the gap). That failed our check, as it did no better between like cases than predicting no change. On Si its +1/0 levels were on average 0.31 eV too low (28%), and its 0/−1 levels 0.13 eV too high (12%). On SiC those of a C adatom over a second-layer C, which may not be the measured centre, were 2.01 eV too high (62%). On the hollow site, which was tried afterwards, its +1/0 level was 0.43 eV too low (13%), and its 0/−1 level 0.92 eV too high (28%). Against 46 measured levels of main-group defects in bulk crystals, placed in the middle of such stacks' channels, HSE06 gave a value for 43, and was 0.13 eV off on average (7% of the gap). That missed our marks, but beat predicting no change between like cases. Against 24 measured levels of transition metals placed likewise, HSE06 was 0.18 eV off on average (13% of the gap). That passed our check. Against 9 measured levels in insulators, which are less surely assigned, HSE06 gave a value for 7, and was 0.54 eV off on average (8% of the insulator's calculated gap), mostly too low. That missed our marks, but beat predicting no change between like cases. Against 36 measured valence offsets at insulators, HSE06 was 0.73 eV off on average (36% of their size), mostly too low. That missed our marks, but beat predicting no change between like cases. HSE06's isotropic hyperfine couplings were a median of 22% from 9 measured ones. That missed our marks, but beat predicting no change between like cases. For Al₂O₃ on GaN(0001), the HSE06 barrier for holes from GaN into amorphous Al₂O₃, at its (0001) face, is 0.65 eV (60%) under the median of 5 laboratories' measurements, which span 1.4 eV. For Al₂O₃ on GaN(0001), the HSE06 barrier for holes from GaN into amorphous Al₂O₃, at its (000-1) face, is 0.56 eV (28%) under one laboratory's measurement. For Al₂O₃ on GaN(0001), the HSE06 barrier for electrons from GaN into amorphous Al₂O₃, at its (0001) face, is 0.40 eV (18%) under one laboratory's measurement. On Al₂O₃ on GaN(0001): The disorder of so small a cell leaves a built-in field of about 0.9 V/nm in the film, in HSE06, which shifts its levels with depth. The Al₂O₃ has partly ordered, following the crystal, with its O in five planes, so it is no true glass, though its band edges are taken as the glass's."], "members": [{"member": "H", "note": "Bare: In HSE06's charge +4, +3, +2 and +1 a neighbouring N has moved into the vacant site and left its own, which makes another defect. So a level between such a charge and another joins two different defects. Bare: In HSE06 these atoms have left their sites in the clean stack, by up to 2.8 Å: in charge +4, O225; in charge +3, +2 and +1, O151 and O225. The energies and levels of such a charge include that rearrangement. Bare: In charge −3 the atoms ended in different forms in HSE06 and r²SCAN, so part of their difference is one of structure. Bare: In HSE06's charge −2 and −3 the stack has rebonded well beyond the defect, and an atom over 5 Å away has moved by over 1 Å. Its energy and levels include that rearrangement. With the passivant: In HSE06 these atoms have left their sites in the clean stack, by up to 3.1 Å: in charge +4, +3 and +2, N125 and O225; in charge +1, N125, O151 and O225. The energies and levels of such a charge include that rearrangement. With the passivant: In charge −1 the atoms ended in different forms in HSE06 and r²SCAN, so part of their difference is one of structure.", "HSE06": 1.15, "HISS": 1.42, "TASK": 0.68, "r²SCAN": 0.61}, {"member": "2 H", "note": "In HSE06 these two charges are never the lowest together. Bare: In HSE06's charge +4, +3, +2 and +1 a neighbouring N has moved into the vacant site and left its own, which makes another defect. So a level between such a charge and another joins two different defects. Bare: In HSE06 these atoms have left their sites in the clean stack, by up to 2.8 Å: in charge +4, O225; in charge +3, +2 and +1, O151 and O225. The energies and levels of such a charge include that rearrangement. Bare: In charge −3 the atoms ended in different forms in HSE06 and r²SCAN, so part of their difference is one of structure. Bare: In HSE06's charge −2 and −3 the stack has rebonded well beyond the defect, and an atom over 5 Å away has moved by over 1 Å. Its energy and levels include that rearrangement. With the passivant: In HSE06 these atoms have left their sites in the clean stack, by up to 3.0 Å: in charge +5, +4 and +3, N125 and O225; in charge +2, N125, O151 and O225. The energies and levels of such a charge include that rearrangement. With the passivant: In charge +1 the atoms ended in different forms in HSE06 and r²SCAN, so part of their difference is one of structure.", "HSE06": 0.97, "HISS": 1.33, "TASK": 0.56, "r²SCAN": 0.38}, {"member": "3 H", "note": "In HSE06 these two charges are never the lowest together. Bare: In HSE06's charge +4, +3, +2 and +1 a neighbouring N has moved into the vacant site and left its own, which makes another defect. So a level between such a charge and another joins two different defects. Bare: In HSE06 these atoms have left their sites in the clean stack, by up to 2.8 Å: in charge +4, O225; in charge +3, +2 and +1, O151 and O225. The energies and levels of such a charge include that rearrangement. Bare: In charge −3 the atoms ended in different forms in HSE06 and r²SCAN, so part of their difference is one of structure. Bare: In HSE06's charge −2 and −3 the stack has rebonded well beyond the defect, and an atom over 5 Å away has moved by over 1 Å. Its energy and levels include that rearrangement. With the passivant: In HSE06's charge +6, +4 and +3 a neighbouring N has moved into the vacant site and left its own, which makes another defect. So a level between such a charge and another joins two different defects. With the passivant: In HSE06 these atoms have left their sites in the clean stack, by up to 3.1 Å: in charge +6, +5, +4 and +2, N125, O151 and O225; in charge +3, O151 and O225. The energies and levels of such a charge include that rearrangement. With the passivant: In charge +2 the atoms ended in different forms in HSE06 and r²SCAN, so part of their difference is one of structure.", "HSE06": 1.3, "HISS": 1.76, "TASK": 0.78, "r²SCAN": 0.79}], "agreement": {"margin": 0.05, "HISS against HSE06": {"on_each_member's_sign": {"agree": 3, "disagree": 0}, "on_each_pair's_order": {"agree": 3, "disagree": 0}, "mean_difference": 0.363, "mean_absolute_difference_as_percent_of_the_mean_size": 31.9, "mean_absolute_difference_in_changes_between_members_as_percent_of_their_mean_size": 57.6}, "TASK against HSE06": {"on_each_member's_sign": {"agree": 3, "disagree": 0}, "on_each_pair's_order": {"agree": 3, "disagree": 0}, "mean_difference": -0.467, "mean_absolute_difference_as_percent_of_the_mean_size": 40.9, "mean_absolute_difference_in_changes_between_members_as_percent_of_their_mean_size": 33.3}, "r²SCAN against HSE06": {"on_each_member's_sign": {"agree": 3, "disagree": 0}, "on_each_pair's_order": {"agree": 3, "disagree": 0}, "mean_difference": -0.547, "mean_absolute_difference_as_percent_of_the_mean_size": 48.0, "mean_absolute_difference_in_changes_between_members_as_percent_of_their_mean_size": 24.2}}}, {"quantity": "the level +2/+1 with the passivant, in eV over the valence edge of GaN", "methods_and_checks": ["Plane-wave PAW DFT, with waves that fade out about a cutoff of 510 eV and end at 561, the one k-point (¼, ¼, ¼) and 0.01 eV of Gaussian smearing. The meta-GGA r²SCAN and the screened hybrid HSE06 each relaxed all the atoms, at a fixed lattice. The learned potential PET-MAD proposed the forms. Each defect is in its lowest held charge, and a group such as OH is whole unless a note says otherwise. A layer's band edges are calculated apart, in the same functional on a k-mesh, and lined up by the potential at its inner atoms. They are the bulk material's, and lack a thin layer's confinement, though a monolayer's are those of the lone sheet. A crystal's have r²SCAN's shift from spin–orbit coupling, which nothing else has, and a glass's lie in the tails of its bands. Against 10 measured activation energies of H₂'s reaction with dangling bonds and of the H's loss, with zero-point terms, HSE06 was 0.35 eV off on average (16% of their size). That missed our marks, but beat predicting no change between like cases. The others' mean misses were: HISS 0.36 eV (17%), r²SCAN 0.39 eV (18%). At the Si and Ge of a channel, its barriers counted from H₂ in the gas were on average 0.33 eV too low (21%), and its energies to free an H atom 0.48 eV too high (18%). Some of the measured barriers count from H₂ dissolved in the oxide, which could move that first error by 0.1 eV (6%) either way. Those are all in Si, SiGe, SiC or SiO₂, and no other material's, passivant's or step's energy was checked. r²SCAN's anharmonic X–H stretches were on average 2.6% from 12 measured ones, some of them on free surfaces. That failed our check, as it did no better between like cases than predicting no change. Against 10 measured levels of dangling bonds at Si and SiC under SiO₂, HSE06 was 0.58 eV off on average (28% of the gap). That failed our check, as it did no better between like cases than predicting no change. On Si its +1/0 levels were on average 0.31 eV too low (28%), and its 0/−1 levels 0.13 eV too high (12%). On SiC those of a C adatom over a second-layer C, which may not be the measured centre, were 2.01 eV too high (62%). On the hollow site, which was tried afterwards, its +1/0 level was 0.43 eV too low (13%), and its 0/−1 level 0.92 eV too high (28%). Against 46 measured levels of main-group defects in bulk crystals, placed in the middle of such stacks' channels, HSE06 gave a value for 43, and was 0.13 eV off on average (7% of the gap). That missed our marks, but beat predicting no change between like cases. Against 24 measured levels of transition metals placed likewise, HSE06 was 0.18 eV off on average (13% of the gap). That passed our check. Against 9 measured levels in insulators, which are less surely assigned, HSE06 gave a value for 7, and was 0.54 eV off on average (8% of the insulator's calculated gap), mostly too low. That missed our marks, but beat predicting no change between like cases. Against 36 measured valence offsets at insulators, HSE06 was 0.73 eV off on average (36% of their size), mostly too low. That missed our marks, but beat predicting no change between like cases. HSE06's isotropic hyperfine couplings were a median of 22% from 9 measured ones. That missed our marks, but beat predicting no change between like cases. For Al₂O₃ on GaN(0001), the HSE06 barrier for holes from GaN into amorphous Al₂O₃, at its (0001) face, is 0.65 eV (60%) under the median of 5 laboratories' measurements, which span 1.4 eV. For Al₂O₃ on GaN(0001), the HSE06 barrier for holes from GaN into amorphous Al₂O₃, at its (000-1) face, is 0.56 eV (28%) under one laboratory's measurement. For Al₂O₃ on GaN(0001), the HSE06 barrier for electrons from GaN into amorphous Al₂O₃, at its (0001) face, is 0.40 eV (18%) under one laboratory's measurement. On Al₂O₃ on GaN(0001): The disorder of so small a cell leaves a built-in field of about 0.9 V/nm in the film, in HSE06, which shifts its levels with depth. The Al₂O₃ has partly ordered, following the crystal, with its O in five planes, so it is no true glass, though its band edges are taken as the glass's."], "members": [{"member": "H", "note": "In HSE06 these two charges are never the lowest together. Bare: In HSE06's charge +4, +3, +2 and +1 a neighbouring N has moved into the vacant site and left its own, which makes another defect. So a level between such a charge and another joins two different defects. Bare: In HSE06 these atoms have left their sites in the clean stack, by up to 2.8 Å: in charge +4, O225; in charge +3, +2 and +1, O151 and O225. The energies and levels of such a charge include that rearrangement. Bare: In charge −3 the atoms ended in different forms in HSE06 and r²SCAN, so part of their difference is one of structure. Bare: In HSE06's charge −2 and −3 the stack has rebonded well beyond the defect, and an atom over 5 Å away has moved by over 1 Å. Its energy and levels include that rearrangement. With the passivant: In HSE06 these atoms have left their sites in the clean stack, by up to 3.1 Å: in charge +4, +3 and +2, N125 and O225; in charge +1, N125, O151 and O225. The energies and levels of such a charge include that rearrangement. With the passivant: In charge −1 the atoms ended in different forms in HSE06 and r²SCAN, so part of their difference is one of structure.", "HSE06": 2.54, "HISS": 3.04, "TASK": 2.18, "r²SCAN": 1.97}, {"member": "2 H", "note": "In HSE06 these two charges are never the lowest together. Bare: In HSE06's charge +4, +3, +2 and +1 a neighbouring N has moved into the vacant site and left its own, which makes another defect. So a level between such a charge and another joins two different defects. Bare: In HSE06 these atoms have left their sites in the clean stack, by up to 2.8 Å: in charge +4, O225; in charge +3, +2 and +1, O151 and O225. The energies and levels of such a charge include that rearrangement. Bare: In charge −3 the atoms ended in different forms in HSE06 and r²SCAN, so part of their difference is one of structure. Bare: In HSE06's charge −2 and −3 the stack has rebonded well beyond the defect, and an atom over 5 Å away has moved by over 1 Å. Its energy and levels include that rearrangement. With the passivant: In HSE06 these atoms have left their sites in the clean stack, by up to 3.0 Å: in charge +5, +4 and +3, N125 and O225; in charge +2, N125, O151 and O225. The energies and levels of such a charge include that rearrangement. With the passivant: In charge +1 the atoms ended in different forms in HSE06 and r²SCAN, so part of their difference is one of structure.", "HSE06": 1.45, "HISS": 1.7, "TASK": 0.59, "r²SCAN": 0.68}, {"member": "3 H", "note": "In HSE06 these two charges are never the lowest together. Bare: In HSE06's charge +4, +3, +2 and +1 a neighbouring N has moved into the vacant site and left its own, which makes another defect. So a level between such a charge and another joins two different defects. Bare: In HSE06 these atoms have left their sites in the clean stack, by up to 2.8 Å: in charge +4, O225; in charge +3, +2 and +1, O151 and O225. The energies and levels of such a charge include that rearrangement. Bare: In charge −3 the atoms ended in different forms in HSE06 and r²SCAN, so part of their difference is one of structure. Bare: In HSE06's charge −2 and −3 the stack has rebonded well beyond the defect, and an atom over 5 Å away has moved by over 1 Å. Its energy and levels include that rearrangement. With the passivant: In HSE06's charge +6, +4 and +3 a neighbouring N has moved into the vacant site and left its own, which makes another defect. So a level between such a charge and another joins two different defects. With the passivant: In HSE06 these atoms have left their sites in the clean stack, by up to 3.1 Å: in charge +6, +5, +4 and +2, N125, O151 and O225; in charge +3, O151 and O225. The energies and levels of such a charge include that rearrangement. With the passivant: In charge +2 the atoms ended in different forms in HSE06 and r²SCAN, so part of their difference is one of structure.", "HSE06": -0.66, "HISS": -0.3, "TASK": -2.05, "r²SCAN": -1.54}], "agreement": {"margin": 0.05, "HISS against HSE06": {"on_each_member's_sign": {"agree": 3, "disagree": 0}, "on_each_pair's_order": {"agree": 3, "disagree": 0}, "mean_difference": 0.37, "mean_absolute_difference_as_percent_of_the_mean_size": 23.9, "mean_absolute_difference_in_changes_between_members_as_percent_of_their_mean_size": 7.8}, "TASK against HSE06": {"on_each_member's_sign": {"agree": 3, "disagree": 0}, "on_each_pair's_order": {"agree": 3, "disagree": 0}, "mean_difference": -0.87, "mean_absolute_difference_as_percent_of_the_mean_size": 56.1, "mean_absolute_difference_in_changes_between_members_as_percent_of_their_mean_size": 32.2}, "r²SCAN against HSE06": {"on_each_member's_sign": {"agree": 3, "disagree": 0}, "on_each_pair's_order": {"agree": 3, "disagree": 0}, "mean_difference": -0.74, "mean_absolute_difference_as_percent_of_the_mean_size": 47.7, "mean_absolute_difference_in_changes_between_members_as_percent_of_their_mean_size": 9.7}}}, {"quantity": "the level +1/0 with the passivant, in eV over the valence edge of GaN", "methods_and_checks": ["Plane-wave PAW DFT, with waves that fade out about a cutoff of 510 eV and end at 561, the one k-point (¼, ¼, ¼) and 0.01 eV of Gaussian smearing. The meta-GGA r²SCAN and the screened hybrid HSE06 each relaxed all the atoms, at a fixed lattice. The learned potential PET-MAD proposed the forms. Each defect is in its lowest held charge, and a group such as OH is whole unless a note says otherwise. A layer's band edges are calculated apart, in the same functional on a k-mesh, and lined up by the potential at its inner atoms. They are the bulk material's, and lack a thin layer's confinement, though a monolayer's are those of the lone sheet. A crystal's have r²SCAN's shift from spin–orbit coupling, which nothing else has, and a glass's lie in the tails of its bands. Against 10 measured activation energies of H₂'s reaction with dangling bonds and of the H's loss, with zero-point terms, HSE06 was 0.35 eV off on average (16% of their size). That missed our marks, but beat predicting no change between like cases. The others' mean misses were: HISS 0.36 eV (17%), r²SCAN 0.39 eV (18%). At the Si and Ge of a channel, its barriers counted from H₂ in the gas were on average 0.33 eV too low (21%), and its energies to free an H atom 0.48 eV too high (18%). Some of the measured barriers count from H₂ dissolved in the oxide, which could move that first error by 0.1 eV (6%) either way. Those are all in Si, SiGe, SiC or SiO₂, and no other material's, passivant's or step's energy was checked. r²SCAN's anharmonic X–H stretches were on average 2.6% from 12 measured ones, some of them on free surfaces. That failed our check, as it did no better between like cases than predicting no change. Against 10 measured levels of dangling bonds at Si and SiC under SiO₂, HSE06 was 0.58 eV off on average (28% of the gap). That failed our check, as it did no better between like cases than predicting no change. On Si its +1/0 levels were on average 0.31 eV too low (28%), and its 0/−1 levels 0.13 eV too high (12%). On SiC those of a C adatom over a second-layer C, which may not be the measured centre, were 2.01 eV too high (62%). On the hollow site, which was tried afterwards, its +1/0 level was 0.43 eV too low (13%), and its 0/−1 level 0.92 eV too high (28%). Against 46 measured levels of main-group defects in bulk crystals, placed in the middle of such stacks' channels, HSE06 gave a value for 43, and was 0.13 eV off on average (7% of the gap). That missed our marks, but beat predicting no change between like cases. Against 24 measured levels of transition metals placed likewise, HSE06 was 0.18 eV off on average (13% of the gap). That passed our check. Against 9 measured levels in insulators, which are less surely assigned, HSE06 gave a value for 7, and was 0.54 eV off on average (8% of the insulator's calculated gap), mostly too low. That missed our marks, but beat predicting no change between like cases. Against 36 measured valence offsets at insulators, HSE06 was 0.73 eV off on average (36% of their size), mostly too low. That missed our marks, but beat predicting no change between like cases. HSE06's isotropic hyperfine couplings were a median of 22% from 9 measured ones. That missed our marks, but beat predicting no change between like cases. For Al₂O₃ on GaN(0001), the HSE06 barrier for holes from GaN into amorphous Al₂O₃, at its (0001) face, is 0.65 eV (60%) under the median of 5 laboratories' measurements, which span 1.4 eV. For Al₂O₃ on GaN(0001), the HSE06 barrier for holes from GaN into amorphous Al₂O₃, at its (000-1) face, is 0.56 eV (28%) under one laboratory's measurement. For Al₂O₃ on GaN(0001), the HSE06 barrier for electrons from GaN into amorphous Al₂O₃, at its (0001) face, is 0.40 eV (18%) under one laboratory's measurement. On Al₂O₃ on GaN(0001): The disorder of so small a cell leaves a built-in field of about 0.9 V/nm in the film, in HSE06, which shifts its levels with depth. The Al₂O₃ has partly ordered, following the crystal, with its O in five planes, so it is no true glass, though its band edges are taken as the glass's."], "members": [{"member": "H", "note": "In HSE06 these two charges are never the lowest together. Bare: In HSE06's charge +4, +3, +2 and +1 a neighbouring N has moved into the vacant site and left its own, which makes another defect. So a level between such a charge and another joins two different defects. Bare: In HSE06 these atoms have left their sites in the clean stack, by up to 2.8 Å: in charge +4, O225; in charge +3, +2 and +1, O151 and O225. The energies and levels of such a charge include that rearrangement. Bare: In charge −3 the atoms ended in different forms in HSE06 and r²SCAN, so part of their difference is one of structure. Bare: In HSE06's charge −2 and −3 the stack has rebonded well beyond the defect, and an atom over 5 Å away has moved by over 1 Å. Its energy and levels include that rearrangement. With the passivant: In HSE06 these atoms have left their sites in the clean stack, by up to 3.1 Å: in charge +4, +3 and +2, N125 and O225; in charge +1, N125, O151 and O225. The energies and levels of such a charge include that rearrangement. With the passivant: In charge −1 the atoms ended in different forms in HSE06 and r²SCAN, so part of their difference is one of structure.", "HSE06": 0.59, "HISS": 0.77, "TASK": -0.23, "r²SCAN": -0.19}, {"member": "2 H", "note": "In HSE06 these two charges are never the lowest together. Bare: In HSE06's charge +4, +3, +2 and +1 a neighbouring N has moved into the vacant site and left its own, which makes another defect. So a level between such a charge and another joins two different defects. Bare: In HSE06 these atoms have left their sites in the clean stack, by up to 2.8 Å: in charge +4, O225; in charge +3, +2 and +1, O151 and O225. The energies and levels of such a charge include that rearrangement. Bare: In charge −3 the atoms ended in different forms in HSE06 and r²SCAN, so part of their difference is one of structure. Bare: In HSE06's charge −2 and −3 the stack has rebonded well beyond the defect, and an atom over 5 Å away has moved by over 1 Å. Its energy and levels include that rearrangement. With the passivant: In HSE06 these atoms have left their sites in the clean stack, by up to 3.0 Å: in charge +5, +4 and +3, N125 and O225; in charge +2, N125, O151 and O225. The energies and levels of such a charge include that rearrangement. With the passivant: In charge +1 the atoms ended in different forms in HSE06 and r²SCAN, so part of their difference is one of structure.", "HSE06": 0.26, "TASK": -0.47, "r²SCAN": -0.3}, {"member": "3 H", "note": "In HSE06 these two charges are never the lowest together. Bare: In HSE06's charge +4, +3, +2 and +1 a neighbouring N has moved into the vacant site and left its own, which makes another defect. So a level between such a charge and another joins two different defects. Bare: In HSE06 these atoms have left their sites in the clean stack, by up to 2.8 Å: in charge +4, O225; in charge +3, +2 and +1, O151 and O225. The energies and levels of such a charge include that rearrangement. Bare: In charge −3 the atoms ended in different forms in HSE06 and r²SCAN, so part of their difference is one of structure. Bare: In HSE06's charge −2 and −3 the stack has rebonded well beyond the defect, and an atom over 5 Å away has moved by over 1 Å. Its energy and levels include that rearrangement. With the passivant: In HSE06's charge +6, +4 and +3 a neighbouring N has moved into the vacant site and left its own, which makes another defect. So a level between such a charge and another joins two different defects. With the passivant: In HSE06 these atoms have left their sites in the clean stack, by up to 3.1 Å: in charge +6, +5, +4 and +2, N125, O151 and O225; in charge +3, O151 and O225. The energies and levels of such a charge include that rearrangement. With the passivant: In charge +2 the atoms ended in different forms in HSE06 and r²SCAN, so part of their difference is one of structure.", "HSE06": 0.31, "HISS": 0.71, "TASK": -0.38, "r²SCAN": -0.23}]}, {"quantity": "the level 0/−1 with the passivant, in eV over the valence edge of GaN", "methods_and_checks": ["Plane-wave PAW DFT, with waves that fade out about a cutoff of 510 eV and end at 561, the one k-point (¼, ¼, ¼) and 0.01 eV of Gaussian smearing. The meta-GGA r²SCAN and the screened hybrid HSE06 each relaxed all the atoms, at a fixed lattice. The learned potential PET-MAD proposed the forms. Each defect is in its lowest held charge, and a group such as OH is whole unless a note says otherwise. A layer's band edges are calculated apart, in the same functional on a k-mesh, and lined up by the potential at its inner atoms. They are the bulk material's, and lack a thin layer's confinement, though a monolayer's are those of the lone sheet. A crystal's have r²SCAN's shift from spin–orbit coupling, which nothing else has, and a glass's lie in the tails of its bands. Against 10 measured activation energies of H₂'s reaction with dangling bonds and of the H's loss, with zero-point terms, HSE06 was 0.35 eV off on average (16% of their size). That missed our marks, but beat predicting no change between like cases. The others' mean misses were: HISS 0.36 eV (17%), r²SCAN 0.39 eV (18%). At the Si and Ge of a channel, its barriers counted from H₂ in the gas were on average 0.33 eV too low (21%), and its energies to free an H atom 0.48 eV too high (18%). Some of the measured barriers count from H₂ dissolved in the oxide, which could move that first error by 0.1 eV (6%) either way. Those are all in Si, SiGe, SiC or SiO₂, and no other material's, passivant's or step's energy was checked. r²SCAN's anharmonic X–H stretches were on average 2.6% from 12 measured ones, some of them on free surfaces. That failed our check, as it did no better between like cases than predicting no change. Against 10 measured levels of dangling bonds at Si and SiC under SiO₂, HSE06 was 0.58 eV off on average (28% of the gap). That failed our check, as it did no better between like cases than predicting no change. On Si its +1/0 levels were on average 0.31 eV too low (28%), and its 0/−1 levels 0.13 eV too high (12%). On SiC those of a C adatom over a second-layer C, which may not be the measured centre, were 2.01 eV too high (62%). On the hollow site, which was tried afterwards, its +1/0 level was 0.43 eV too low (13%), and its 0/−1 level 0.92 eV too high (28%). Against 46 measured levels of main-group defects in bulk crystals, placed in the middle of such stacks' channels, HSE06 gave a value for 43, and was 0.13 eV off on average (7% of the gap). That missed our marks, but beat predicting no change between like cases. Against 24 measured levels of transition metals placed likewise, HSE06 was 0.18 eV off on average (13% of the gap). That passed our check. Against 9 measured levels in insulators, which are less surely assigned, HSE06 gave a value for 7, and was 0.54 eV off on average (8% of the insulator's calculated gap), mostly too low. That missed our marks, but beat predicting no change between like cases. Against 36 measured valence offsets at insulators, HSE06 was 0.73 eV off on average (36% of their size), mostly too low. That missed our marks, but beat predicting no change between like cases. HSE06's isotropic hyperfine couplings were a median of 22% from 9 measured ones. That missed our marks, but beat predicting no change between like cases. For Al₂O₃ on GaN(0001), the HSE06 barrier for holes from GaN into amorphous Al₂O₃, at its (0001) face, is 0.65 eV (60%) under the median of 5 laboratories' measurements, which span 1.4 eV. For Al₂O₃ on GaN(0001), the HSE06 barrier for holes from GaN into amorphous Al₂O₃, at its (000-1) face, is 0.56 eV (28%) under one laboratory's measurement. For Al₂O₃ on GaN(0001), the HSE06 barrier for electrons from GaN into amorphous Al₂O₃, at its (0001) face, is 0.40 eV (18%) under one laboratory's measurement. On Al₂O₃ on GaN(0001): The disorder of so small a cell leaves a built-in field of about 0.9 V/nm in the film, in HSE06, which shifts its levels with depth. The Al₂O₃ has partly ordered, following the crystal, with its O in five planes, so it is no true glass, though its band edges are taken as the glass's."], "members": [{"member": "H", "note": "In HSE06 these two charges are never the lowest together. Bare: In HSE06's charge +4, +3, +2 and +1 a neighbouring N has moved into the vacant site and left its own, which makes another defect. So a level between such a charge and another joins two different defects. Bare: In HSE06 these atoms have left their sites in the clean stack, by up to 2.8 Å: in charge +4, O225; in charge +3, +2 and +1, O151 and O225. The energies and levels of such a charge include that rearrangement. Bare: In charge −3 the atoms ended in different forms in HSE06 and r²SCAN, so part of their difference is one of structure. Bare: In HSE06's charge −2 and −3 the stack has rebonded well beyond the defect, and an atom over 5 Å away has moved by over 1 Å. Its energy and levels include that rearrangement. With the passivant: In HSE06 these atoms have left their sites in the clean stack, by up to 3.1 Å: in charge +4, +3 and +2, N125 and O225; in charge +1, N125, O151 and O225. The energies and levels of such a charge include that rearrangement. With the passivant: In charge −1 the atoms ended in different forms in HSE06 and r²SCAN, so part of their difference is one of structure.", "HSE06": 1.12, "HISS": 1.63, "TASK": 0.57, "r²SCAN": 0.59}, {"member": "2 H", "note": "Bare: In HSE06's charge +4, +3, +2 and +1 a neighbouring N has moved into the vacant site and left its own, which makes another defect. So a level between such a charge and another joins two different defects. Bare: In HSE06 these atoms have left their sites in the clean stack, by up to 2.8 Å: in charge +4, O225; in charge +3, +2 and +1, O151 and O225. The energies and levels of such a charge include that rearrangement. Bare: In charge −3 the atoms ended in different forms in HSE06 and r²SCAN, so part of their difference is one of structure. Bare: In HSE06's charge −2 and −3 the stack has rebonded well beyond the defect, and an atom over 5 Å away has moved by over 1 Å. Its energy and levels include that rearrangement. With the passivant: In HSE06 these atoms have left their sites in the clean stack, by up to 3.0 Å: in charge +5, +4 and +3, N125 and O225; in charge +2, N125, O151 and O225. The energies and levels of such a charge include that rearrangement. With the passivant: In charge +1 the atoms ended in different forms in HSE06 and r²SCAN, so part of their difference is one of structure.", "HSE06": 1.02, "HISS": 1.52, "TASK": 0.5, "r²SCAN": 0.52}], "agreement": {"margin": 0.05, "HISS against HSE06": {"on_each_member's_sign": {"agree": 2, "disagree": 0}, "on_each_pair's_order": {"agree": 1, "disagree": 0}, "mean_difference": 0.505, "mean_absolute_difference_as_percent_of_the_mean_size": 47.2, "mean_absolute_difference_in_changes_between_members_as_percent_of_their_mean_size": 10.0}, "TASK against HSE06": {"on_each_member's_sign": {"agree": 2, "disagree": 0}, "on_each_pair's_order": {"agree": 1, "disagree": 0}, "mean_difference": -0.535, "mean_absolute_difference_as_percent_of_the_mean_size": 50.0, "mean_absolute_difference_in_changes_between_members_as_percent_of_their_mean_size": 30.0}, "r²SCAN against HSE06": {"on_each_member's_sign": {"agree": 2, "disagree": 0}, "on_each_pair's_order": {"agree": 1, "disagree": 0}, "mean_difference": -0.515, "mean_absolute_difference_as_percent_of_the_mean_size": 48.1, "mean_absolute_difference_in_changes_between_members_as_percent_of_their_mean_size": 30.0}}}, {"quantity": "the level +5/+4 with the passivant, in eV over the valence edge of GaN", "methods_and_checks": ["Plane-wave PAW DFT, with waves that fade out about a cutoff of 510 eV and end at 561, the one k-point (¼, ¼, ¼) and 0.01 eV of Gaussian smearing. The meta-GGA r²SCAN and the screened hybrid HSE06 each relaxed all the atoms, at a fixed lattice. The learned potential PET-MAD proposed the forms. Each defect is in its lowest held charge, and a group such as OH is whole unless a note says otherwise. A layer's band edges are calculated apart, in the same functional on a k-mesh, and lined up by the potential at its inner atoms. They are the bulk material's, and lack a thin layer's confinement, though a monolayer's are those of the lone sheet. A crystal's have r²SCAN's shift from spin–orbit coupling, which nothing else has, and a glass's lie in the tails of its bands. Against 10 measured activation energies of H₂'s reaction with dangling bonds and of the H's loss, with zero-point terms, HSE06 was 0.35 eV off on average (16% of their size). That missed our marks, but beat predicting no change between like cases. The others' mean misses were: HISS 0.36 eV (17%), r²SCAN 0.39 eV (18%). At the Si and Ge of a channel, its barriers counted from H₂ in the gas were on average 0.33 eV too low (21%), and its energies to free an H atom 0.48 eV too high (18%). Some of the measured barriers count from H₂ dissolved in the oxide, which could move that first error by 0.1 eV (6%) either way. Those are all in Si, SiGe, SiC or SiO₂, and no other material's, passivant's or step's energy was checked. r²SCAN's anharmonic X–H stretches were on average 2.6% from 12 measured ones, some of them on free surfaces. That failed our check, as it did no better between like cases than predicting no change. Against 10 measured levels of dangling bonds at Si and SiC under SiO₂, HSE06 was 0.58 eV off on average (28% of the gap). That failed our check, as it did no better between like cases than predicting no change. On Si its +1/0 levels were on average 0.31 eV too low (28%), and its 0/−1 levels 0.13 eV too high (12%). On SiC those of a C adatom over a second-layer C, which may not be the measured centre, were 2.01 eV too high (62%). On the hollow site, which was tried afterwards, its +1/0 level was 0.43 eV too low (13%), and its 0/−1 level 0.92 eV too high (28%). Against 46 measured levels of main-group defects in bulk crystals, placed in the middle of such stacks' channels, HSE06 gave a value for 43, and was 0.13 eV off on average (7% of the gap). That missed our marks, but beat predicting no change between like cases. Against 24 measured levels of transition metals placed likewise, HSE06 was 0.18 eV off on average (13% of the gap). That passed our check. Against 9 measured levels in insulators, which are less surely assigned, HSE06 gave a value for 7, and was 0.54 eV off on average (8% of the insulator's calculated gap), mostly too low. That missed our marks, but beat predicting no change between like cases. Against 36 measured valence offsets at insulators, HSE06 was 0.73 eV off on average (36% of their size), mostly too low. That missed our marks, but beat predicting no change between like cases. HSE06's isotropic hyperfine couplings were a median of 22% from 9 measured ones. That missed our marks, but beat predicting no change between like cases. For Al₂O₃ on GaN(0001), the HSE06 barrier for holes from GaN into amorphous Al₂O₃, at its (0001) face, is 0.65 eV (60%) under the median of 5 laboratories' measurements, which span 1.4 eV. For Al₂O₃ on GaN(0001), the HSE06 barrier for holes from GaN into amorphous Al₂O₃, at its (000-1) face, is 0.56 eV (28%) under one laboratory's measurement. For Al₂O₃ on GaN(0001), the HSE06 barrier for electrons from GaN into amorphous Al₂O₃, at its (0001) face, is 0.40 eV (18%) under one laboratory's measurement. On Al₂O₃ on GaN(0001): The disorder of so small a cell leaves a built-in field of about 0.9 V/nm in the film, in HSE06, which shifts its levels with depth. The Al₂O₃ has partly ordered, following the crystal, with its O in five planes, so it is no true glass, though its band edges are taken as the glass's."], "members": [{"member": "2 H", "note": "Bare: In HSE06's charge +4, +3, +2 and +1 a neighbouring N has moved into the vacant site and left its own, which makes another defect. So a level between such a charge and another joins two different defects. Bare: In HSE06 these atoms have left their sites in the clean stack, by up to 2.8 Å: in charge +4, O225; in charge +3, +2 and +1, O151 and O225. The energies and levels of such a charge include that rearrangement. Bare: In charge −3 the atoms ended in different forms in HSE06 and r²SCAN, so part of their difference is one of structure. Bare: In HSE06's charge −2 and −3 the stack has rebonded well beyond the defect, and an atom over 5 Å away has moved by over 1 Å. Its energy and levels include that rearrangement. With the passivant: In HSE06 these atoms have left their sites in the clean stack, by up to 3.0 Å: in charge +5, +4 and +3, N125 and O225; in charge +2, N125, O151 and O225. The energies and levels of such a charge include that rearrangement. With the passivant: In charge +1 the atoms ended in different forms in HSE06 and r²SCAN, so part of their difference is one of structure.", "TASK": 0.07}, {"member": "3 H", "note": "Bare: In HSE06's charge +4, +3, +2 and +1 a neighbouring N has moved into the vacant site and left its own, which makes another defect. So a level between such a charge and another joins two different defects. Bare: In HSE06 these atoms have left their sites in the clean stack, by up to 2.8 Å: in charge +4, O225; in charge +3, +2 and +1, O151 and O225. The energies and levels of such a charge include that rearrangement. Bare: In charge −3 the atoms ended in different forms in HSE06 and r²SCAN, so part of their difference is one of structure. Bare: In HSE06's charge −2 and −3 the stack has rebonded well beyond the defect, and an atom over 5 Å away has moved by over 1 Å. Its energy and levels include that rearrangement. With the passivant: In HSE06's charge +6, +4 and +3 a neighbouring N has moved into the vacant site and left its own, which makes another defect. So a level between such a charge and another joins two different defects. With the passivant: In HSE06 these atoms have left their sites in the clean stack, by up to 3.1 Å: in charge +6, +5, +4 and +2, N125, O151 and O225; in charge +3, O151 and O225. The energies and levels of such a charge include that rearrangement. With the passivant: In charge +2 the atoms ended in different forms in HSE06 and r²SCAN, so part of their difference is one of structure."}]}]}